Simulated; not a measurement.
{"formula": "Cs2GdYTe4", "space_group": "P-3m1", "property": "magnetic ground state among collinear orders", "method": {"name": "r²SCAN+rVV10", "program": "dft", "known_error": "On compounds whose moments are Gd's in our tests, it told rightly whether a magnet has a net moment or is an antiferromagnet in 74 of 88, and gave a net moment to 14 of the 68 antiferromagnets. Its competing phases and elements may have used any of our builds. Put on one zero, their energies agreed within 0.13 meV per atom in nine of ten, but about one magnetic run in fifty ended in another state."}, "notes": ["The moments are spins alone, and a site's is that within a sphere whose radius is about 0.4 of its atom's shortest bond.", "The values with spin–orbit coupling rest on a further run, with no atom moved and the spins started along c. All the others leave it out.", "The gap in r²SCAN+rVV10 is typically 20 to 30% too narrow, by our tests.", "With spin–orbit coupling a gap in r²SCAN+rVV10 is usually too narrow, so it needn't be nearer the real one than the gap without.", "The nearest spins form triangles, whose three spins can't all be opposed. So a non-collinear order, which this search leaves out, may be lower."], "caution": "Some of these results are doubtful; see the notes after them.", "structure": {"cell": {"a": 4.519, "c": 17.697}, "sites": [["Cs", "2d", "1/3", "2/3", 0.2508], ["Gd", "1a", 0, 0, 0], ["Y", "1b", 0, 0, 0.5], ["Te", "2d", "1/3", "2/3", 0.5956], ["Te", "2d", "1/3", "2/3", 0.9029]], "relaxed_in": "r²SCAN+rVV10", "starting_structure": "a calculated one from the Open Quantum Materials Database"}, "values": {"magnetic_order": "antiferromagnetic", "kind_of_order_is_decided_in_this_method": true, "net_moment_μB_per_formula_unit": 0.0, "site_moments_μB": {"Gd": [7.03, -7.03]}, "with_spin_orbit": {"sizes_of_spin_moments_μB": {"Gd": 7.01}}, "without_it_on_the_same_k_points": {"sizes_of_spin_moments_μB": {"Gd": 7.03}}, "list_of_orders": [{"order": "the ground state's order (spins opposed in 2/3 of the Gd–Gd pairs at 4.52 Å and none at 17.70 Å)", "energy_meV_per_magnetic_atom": -1.4}, {"order": "spins opposed in 2/3 of the Gd–Gd pairs at 4.52 Å and all at 17.70 Å", "energy_meV_per_magnetic_atom": -1.4}, {"order": "spins opposed in none of the Gd–Gd pairs at 4.52 Å and all at 17.70 Å", "energy_meV_per_magnetic_atom": 0.0}, {"order": "parallel spins", "energy_meV_per_magnetic_atom": 0}]}, "ground_state": {"method": "r²SCAN+rVV10", "program": "dft", "energy_above_hull_meV_per_atom": 0}, "notes_on_the_results": {"notes": ["By their coarse meshes of k-points, the list's energies can be several meV off.", "Spins are opposed in 2/3 of the Gd–Gd pairs at 4.52 Å. The spins form alternating (100) layers, 3.9 Å apart.", "This is the lowest state found from four collinear starts. The list's distances and energies, per Gd, are from rougher runs with fewer k-points, on the structure relaxed from parallel spins. With the full k-points, and relaxed only where that promised a gain, this state lies 1.2 meV per Gd below parallel spins. Relaxing this order promised next to no gain, so its structure is the one to which the parallel start relaxed."]}}